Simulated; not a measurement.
{"formula": "Ag2PbSnBr6", "space_group": "R-3", "property": "band gap", "method": {"name": "HSE06, without phonons or spin–orbit coupling, but for the values that name the coupling", "program": "dft", "known_error": "In our tests on 56 compounds of Tl, Pb or Bi, HSE06 without spin–orbit coupling missed the measured gap by 0.5 eV on average, and was usually too wide."}, "notes": ["The change that spin–orbit coupling makes to the gap is from HSE06 made self-consistent with it.", "If this is a halide perovskite, its gap with the coupling is far too narrow: in our tests by 0.5 eV with germanium, and in static cubic cells by 1.1 to 2.1 with tin and 1.5 with lead.", "Coordinates of k are in the reciprocal axes of the conventional cell."], "caution": "The crystal's structure or ground state is in some doubt; see the notes after the results.", "structure": {"cell": {"a": 7.183, "c": 20.799}, "sites": [["Ag", "6c", 0, 0, 0.3315], ["Pb", "3a", 0, 0, 0], ["Sn", "3b", 0, 0, 0.5], ["Br", "18f", 0.0038, 0.3498, 0.9189]], "relaxed_in": "r²SCAN+rVV10", "starting_structure": "a calculated one from the Alexandria database"}, "values": {"band_gap_eV": 2.69, "gap_type": "indirect", "valence_top_at": "Γ", "conduction_bottom_at": "zone-boundary point k = (0, 0.5, 1)", "least_direct_gap_eV": 2.87, "least_direct_gap_at": "Γ", "band_gap_with_spin_orbit_eV": 2.2, "gap_type_with_spin_orbit": "direct, or nearly so", "least_direct_gap_with_spin_orbit_eV": 2.2}, "ground_state": {"method": "r²SCAN+rVV10", "program": "dft", "energy_above_hull_meV_per_atom": 43, "band_gap_eV": 2.3, "band_gap_with_spin_orbit_eV": 1.84, "magnetic_order": "none"}, "notes_on_the_results": {"notes": ["The remaining notes are on the crystal's structure and ground state.", "The crystal's relaxation moved far from the starting structure.", "The crystal's relaxation began in space group R3 with 10 atoms in the primitive cell, and ended within 0.03 Å of the higher symmetry of space group R-3."]}, "run_times": {"this_property": ["HSE06 single point with band energies (10 atoms, 50 k-points, bands at 3 k-points): 23 s on 16 vCPUs (AMD EPYC).", "HSE06 single point (10 atoms, 16 k-points): 13 s on 16 vCPUs (Intel Xeon).", "HSE06+SOC single point (10 atoms, 16 k-points): 85 s on 16 vCPUs (Intel Xeon).", "Together these used 32 vCPU-minutes."]}}